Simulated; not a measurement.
{"formula": "Y5Ga3", "space_group": "P6_3/mcm", "property": "orbital make-up of the electronic states", "method": {"name": "r²SCAN, with Löwdin's projections of the states", "program": "our DFT code", "known_error": "In our tests on 61 crystals, our DFT code and VASP agreed within 0.05 eV on a centre and 1 point on a share nine times in ten, but another choice of orbitals often changes a share by 10 to 60% of itself, and typically moves a centre by 0.1 eV, or by 0.3 for an early metal's d and 0.7 for a metal's p."}, "notes": ["Our DFT code projects the states on free atoms' orbitals, made orthogonal by Löwdin's method, and our own script averages over energy, so counts and shares are approximate.", "A shell's centre is the mean energy of the middle 80% of its filled states, over all its element's atoms, and its marks are the means around their 10% and 90% points. Its count includes its share of the bonds, so a formally empty shell has one too.", "Energies are from the Fermi level, and states are counted down to −17 eV. A shell may have gaps between its marks, so its centre is a mean and needn't be a level. Weight in a distant band can pull a mark far out, and the centre too.", "Densities of states are of both spins, and are converged to about 5%, except beside narrow peaks and in dips. Those at the Fermi level are averaged over about 0.1 eV, so beside a steep edge they take in its tail.", "The rest of the states lies in shells that aren't named, such as most elements' outer s, or in no orbital, as between the atoms. Most metals' empty p shells aren't projected on, so their neighbours' counts and shares take in part of that weight.", "The d shell of Y is wide enough to take in part of the neighbours' states, so its weight in the filled states and at the Fermi level can be too high.", "The remaining notes are on the crystal's structure and ground state.", "A real form can lie above another if it is made at high pressure or temperature. DFT can also misrank two forms, as r²SCAN puts rutile above anatase, and hcp Co above bcc."], "caution": "The crystal's structure or ground state is in some doubt; see the notes after the results.", "values": {"filled_shells": {"Y 4d": {"electrons_per_atom": 1.9, "centre_eV": -1.27, "lower_mark_eV": -4.9, "upper_mark_eV": -0.2}, "Ga 4s": {"electrons_per_atom": 1.2, "centre_eV": -5.81, "lower_mark_eV": -6.6, "upper_mark_eV": -4.0}, "Ga 4p": {"electrons_per_atom": 2.6, "centre_eV": -1.16, "lower_mark_eV": -2.8, "upper_mark_eV": -0.2}}, "states_at_the_fermi_level_per_eV_per_atom": 0.89, "mean_states_per_eV_per_atom_in_ranges_from_the_fermi_level": {"−1.5 to 0 eV": 1.02, "−0.3 to 0 eV": 1.49, "0 to 0.3 eV": 0.4, "0 to 1.5 eV": 0.68}, "shares_at_the_fermi_level_percent": {"Y 4d": 57, "Ga 4p": 38, "Ga 4s": 1, "the rest": 4}, "states_at_the_fermi_level_per_eV_per_atom_of_its_element": {"Y 4d": 0.82, "Ga 4s": 0.016, "Ga 4p": 0.9}}, "structure": {"cell": {"a": 8.62, "c": 6.596}, "sites": [["Y", "4d", "1/3", "2/3", 0], ["Y", "6g", 0.2543, 0, 0.25], ["Ga", "6g", 0.6068, 0, 0.25]], "relaxed_in": "r²SCAN", "starting_structure": "a calculated one from the Materials Project"}, "ground_state": {"method": "r²SCAN", "program": "our DFT code", "energy_above_hull_meV_per_atom": 30, "magnetic_order": "ferromagnetic"}, "notes_on_the_results": {"notes": ["Within 1.5 eV of the Fermi level the density of states, per eV and atom and averaged over about 0.1 eV, is highest (1.62) at −0.20 eV. It stays above half of that from −0.93 to +0.03 eV. Within 1.5 eV of the Fermi level it is lowest (0.26) at +0.20 eV.", "The remaining notes are on the crystal's structure and ground state.", "Another structure of this formula, a measured one (COD 1528255) in space group P4/ncc, lies 19 meV per atom below the crystal.", "DFT often gives a metal weak moments that the real one lacks, so this one's may not be real."]}, "run_times": {"this_property": ["Our DFT code, r²SCAN single point with density of states, 2 runs (16 atoms, 150 k-points, 810-point k-mesh for the density of states, spin-polarised): 45 to 77 s each on 16 vCPUs (AMD EPYC)."]}}